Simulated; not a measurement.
{"material": "VPt₃ on AlP(001)", "family": "metallic compounds on III–V and II–VI semiconductors", "design": {"semiconductor": "AlP", "face": "(001)", "contact": "VPt3"}, "name": "VPt₃ on AlP(001)", "semiconductor": "AlP", "semiconductor_face": "(001)", "contact": "VPt3", "contact_structure": "relaxed from COD 2311011", "contact_space_group": "I4/mmm", "spin": "none, so any magnetic order is left out", "terminating_element": null, "segregated_element": null, "method": "Periodic cells of alternating semiconductor and contact, each with two interfaces and its own orientation of the contact, which takes the strain. The learned potential PET-MAD chose each cell's endings and arrangement. Our DFT code then relaxed all but the semiconductor's middle in r²SCAN (PAW, 480 eV). A barrier joins r²SCAN's Fermi level to the bulk's HSE06 band edges through the electrostatic potential in that middle, with spin–orbit coupling in the valence edge. It and the interface energy are means of the cell's two interfaces. The interface energy is against the bulk semiconductor and the strained contact, whose strain energy is the learned potential's, at the chemical potentials given, which are in the middle of any range that is left free, and against the pure element for any added atoms. That with no reservoir has each cell at the potentials that favour it least, of those that the two crystals allow. A relaxation has settled once its forces are under 0.12 eV/Å and the next step promises under 0.03 eV, or once they are under 0.35 eV/Å and two steps have gained under 0.03 eV.", "check_against_measurements": {"summary": "This method failed its comparison with measurements on such contacts. Against 47 published barriers of cleanly laid contacts on III–V crystals, nearly all pure metals and two on an antimony-covered face, it was 0.30 eV off (root mean square), and 0.19 eV too low on average. The difference between two contacts on one crystal was 0.22 eV off, which is worse than the 0.17 eV of predicting none, though the difference between two semiconductors under one metal did beat that. These compounds, the ordered alloys and interface energies are unchecked. So these values are this method's, and aren't known to be a real contact's.", "properties": {}}, "notes": ["every interface is clean and at 0 K; the search lets the outer 3 to 4 Å of each crystal mix, which for a reactive metal can take up most or all of the contact, as that may be only 11 Å thick", "the search is short and can miss the lowest arrangement, and the barriers have no image lowering or band bending", "the k-mesh is shifted to leave out the zone's centre, so states at a band's very edge aren't sampled; a negative barrier means that the Fermi level lies in the band, and its size is rough", "VASP supplied the band edges' small steps from the k-mesh to the true extrema, and the spin–orbit shift"], "caution": "Some of these results are doubtful; see the notes after them.", "electron_barrier_eV": 0.84, "hole_barrier_eV": 1.41, "hse06_band_gap_eV": 2.26, "interface_energy_J_per_m2": 0.13, "interface_energy_with_no_reservoir_J_per_m2": 0.97, "values_are": "means over the cells", "cells_without_a_result": 0, "barrier_standard_error_eV": 0.15, "barrier_standard_error_is": "from these cells' scatter", "chemical_potentials_against_the_elements_eV": {"Al": -0.75, "P": -0.75, "V": -0.98, "Pt": -0.33}, "cells": [{"contact_face": "(001)", "contact_strains_percent": [0.1, 0.1], "area_angstrom2": 59.9, "formula": "Al42P36Pt45V12", "electron_barrier_eV": 0.89, "hole_barrier_eV": 1.37, "interface_energy_J_per_m2": -0.07, "rough_electron_barriers_at_the_semiconductors_upper_and_lower_faces_from_the_field_in_its_middle_eV": [0.84, 0.94], "k_mesh": [4, 4, 1], "largest_force_eV_per_angstrom": 0.065, "relaxation_settled": true, "thickest_mixed_layer_angstrom": 0.6, "contact_atoms": 57, "contact_atoms_over_3.6_angstrom_from_the_semiconductors": 40, "structure_from_the_learned_potential": {"lattice_angstrom": [[7.738, 0.0, 0.0], [0.0, 7.738, 0.0], [1.923, 1.928, 40.343]], "species": ["V", "Pt", "Pt", "Pt", "Pt", "V", "V", "V", "Pt", "Pt", "Pt", "Pt", "Pt", "Pt", "Pt", "Pt", "Al", "Al", "Al", "Al", "Al", "P", "P", "P", "P", "Al", "Al", "Al", "Al", "P", "P", "P", "P", "Al", "Al", "Al", "Al", "P", "P", "P", "P", "Al", "Al", "Al", "Al", "P", "P", "P", "P", "Al", "Al", "Al", "Al", "P", "P", "P", "P", "Al", "Al", "Al", "Al", "P", "P", "P", "P", "Al", "Al", "Al", "Al", "P", "P", "P", "P", "Al", "Al", "Al", "Al", "P", "P", "P", "P", "Al", "Al", "Al", "Al", "P", "P", "P", "P", "Pt", "Al", "Al", "Al", "Al", "Al", "Pt", "Pt", "Pt", "Pt", "Pt", "Pt", "Pt", "Pt", "V", "V", "Pt", "Pt", "Pt", "Pt", "V", "V", "Pt", "Pt", "Pt", "Pt", "Pt", "Pt", "Pt", "Pt", "V", "V", "V", "V", "Pt", "Pt", "Pt", "Pt", "Pt", "Pt", "Pt", "Pt", "Pt", "Pt", "Pt", "Pt"], "cartesian_positions_angstrom": [[1.94, 5.806, -15.554], [7.711, 3.874, -15.51], [3.902, 3.875, -15.51], [3.902, 7.738, -15.51], [7.711, 7.738, -15.51], [5.809, 1.937, -15.535], [5.81, 5.807, -15.524], [1.941, 1.938, -15.502], [0.046, 5.806, -13.646], [3.828, 5.806, -13.644], [7.72, 1.937, -13.654], [3.892, 1.937, -13.653], [1.937, 0.017, -13.533], [1.937, 3.857, -13.533], [5.808, 7.732, -13.386], [5.807, 3.879, -13.385], [5.807, 5.807, -11.874], [0.113, 0.085, -11.824], [3.763, 0.086, -11.825], [3.764, 3.788, -11.824], [0.113, 3.786, -11.824], [3.845, 1.936, -10.276], [7.715, 5.803, -10.286], [0.027, 1.934, -10.276], [3.891, 5.804, -10.288], [5.806, 1.935, -8.95], [1.936, 1.937, -8.904], [1.935, 5.807, -8.877], [5.804, 5.803, -8.813], [1.935, 0.003, -7.532], [1.935, 3.87, -7.533], [5.804, 0.028, -7.528], [5.804, 3.841, -7.526], [3.871, 3.869, -6.15], [3.873, 0.0, -6.151], [-0.002, 3.87, -6.151], [-0.002, 0.0, -6.151], [3.869, 5.804, -4.788], [3.869, 1.935, -4.788], [0.0, 5.804, -4.788], [0.0, 1.935, -4.788], [5.804, 1.935, -3.42], [5.804, 5.804, -3.42], [1.935, 1.935, -3.42], [1.935, 5.804, -3.42], [5.804, 3.869, -2.052], [5.804, 0.0, -2.052], [1.935, 3.869, -2.052], [1.935, 0.0, -2.052], [0.0, 0.0, -0.684], [0.0, 3.869, -0.684], [3.869, 0.0, -0.684], [3.869, 3.869, -0.684], [0.0, 1.935, 0.684], [0.0, 5.804, 0.684], [3.869, 1.935, 0.684], [3.869, 5.804, 0.684], [1.935, 5.804, 2.052], [1.935, 1.935, 2.052], [5.804, 5.804, 2.052], [5.804, 1.935, 2.052], [1.935, 0.0, 3.42], [1.935, 3.869, 3.42], [5.804, 0.0, 3.42], [5.804, 3.869, 3.42], [3.869, 3.869, 4.788], [3.869, 0.0, 4.788], [7.738, 3.869, 4.788], [7.738, 0.0, 4.788], [3.869, 5.816, 6.158], [3.869, 1.922, 6.158], [7.738, 5.805, 6.169], [7.738, 1.933, 6.169], [5.796, 1.917, 7.526], [1.942, 1.917, 7.526], [5.796, 5.82, 7.526], [1.942, 5.82, 7.526], [2.006, 3.868, 8.872], [5.732, 3.868, 8.871], [5.802, 7.737, 8.942], [1.934, -0.002, 8.943], [-0.0, 3.874, 10.044], [7.737, 0.001, 10.287], [3.868, 7.735, 10.331], [3.868, 3.866, 10.373], [-0.0, 2.131, 11.678], [0.001, 5.605, 11.682], [3.868, 5.821, 11.704], [3.867, 1.908, 11.703], [7.736, 7.736, 12.784], [2.019, 5.904, 13.263], [2.018, 1.832, 13.262], [5.712, 1.83, 13.263], [5.713, 5.905, 13.264], [7.732, 3.867, 13.338], [5.802, 3.868, 14.863], [1.922, 3.868, 14.866], [1.974, -0.001, 15.015], [5.751, 7.737, 15.016], [7.732, 1.893, 15.106], [3.863, 5.766, 15.111], [7.732, 5.84, 15.108], [3.863, 1.969, 15.112], [3.866, 7.736, 16.95], [7.735, 3.866, 16.963], [1.919, 5.771, 16.978], [5.802, 5.77, 16.978], [5.802, 1.968, 16.978], [1.918, 1.966, 16.978], [3.864, 3.867, 17.012], [7.734, 7.735, 17.05], [3.862, 5.806, 18.939], [3.862, 1.928, 18.939], [7.731, 5.803, 18.954], [7.731, 1.931, 18.954], [5.797, -0.003, 18.938], [5.796, 3.866, 18.953], [1.926, -0.003, 18.938], [1.927, 3.866, 18.952], [1.933, 1.932, 20.905], [1.932, 5.801, 20.904], [5.796, 1.932, 20.904], [5.796, 5.801, 20.904], [3.86, -0.002, 20.905], [3.859, 3.867, 20.904], [7.728, -0.002, 20.906], [7.728, 3.868, 20.909], [1.928, -0.004, 22.864], [1.931, 3.866, 22.867], [5.795, -0.004, 22.864], [5.792, 3.866, 22.867], [3.861, 1.931, 22.877], [3.861, 5.8, 22.877], [7.73, 1.929, 22.862], [7.73, 5.801, 22.862]]}, "structure_relaxed_in_r2scan": {"lattice_angstrom": [[7.738, 0.0, 0.0], [0.0, 7.738, 0.0], [1.923, 1.93, 40.379]], "species": ["V", "Pt", "Pt", "Pt", "Pt", "V", "V", "V", "Pt", "Pt", "Pt", "Pt", "Pt", "Pt", "Pt", "Pt", "Al", "Al", "Al", "Al", "Al", "P", "P", "P", "P", "Al", "Al", "Al", "Al", "P", "P", "P", "P", "Al", "Al", "Al", "Al", "P", "P", "P", "P", "Al", "Al", "Al", "Al", "P", "P", "P", "P", "Al", "Al", "Al", "Al", "P", "P", "P", "P", "Al", "Al", "Al", "Al", "P", "P", "P", "P", "Al", "Al", "Al", "Al", "P", "P", "P", "P", "Al", "Al", "Al", "Al", "P", "P", "P", "P", "Al", "Al", "Al", "Al", "P", "P", "P", "P", "Pt", "Al", "Al", "Al", "Al", "Al", "Pt", "Pt", "Pt", "Pt", "Pt", "Pt", "Pt", "Pt", "V", "V", "Pt", "Pt", "Pt", "Pt", "V", "V", "Pt", "Pt", "Pt", "Pt", "Pt", "Pt", "Pt", "Pt", "V", "V", "V", "V", "Pt", "Pt", "Pt", "Pt", "Pt", "Pt", "Pt", "Pt", "Pt", "Pt", "Pt", "Pt"], "cartesian_positions_angstrom": [[1.938, 5.806, -15.575], [7.712, 3.877, -15.549], [3.9, 3.878, -15.549], [3.901, 7.734, -15.549], [7.712, 7.734, -15.549], [5.807, 1.936, -15.57], [5.807, 5.806, -15.557], [1.938, 1.936, -15.518], [0.038, 5.806, -13.682], [3.838, 5.806, -13.682], [7.717, 1.936, -13.699], [3.897, 1.936, -13.699], [1.938, 0.022, -13.554], [1.938, 3.851, -13.554], [5.807, 7.734, -13.413], [5.807, 3.877, -13.413], [5.806, 5.805, -11.906], [0.109, 0.11, -11.844], [3.766, 0.11, -11.844], [3.766, 3.762, -11.844], [0.109, 3.762, -11.844], [3.851, 1.936, -10.262], [7.705, 5.805, -10.294], [0.021, 1.936, -10.262], [3.907, 5.805, -10.294], [5.806, 1.935, -8.944], [1.936, 1.935, -8.905], [1.936, 5.805, -8.898], [5.806, 5.804, -8.807], [1.936, -0.004, -7.537], [1.935, 3.874, -7.537], [5.805, 0.028, -7.516], [5.805, 3.842, -7.516], [3.868, 3.871, -6.16], [3.869, -0.002, -6.16], [0.002, 3.871, -6.16], [0.002, -0.002, -6.16], [3.869, 5.804, -4.788], [3.869, 1.935, -4.788], [0.0, 5.804, -4.788], [0.0, 1.935, -4.788], [5.804, 1.935, -3.42], [5.804, 5.804, -3.42], [1.935, 1.935, -3.42], [1.935, 5.804, -3.42], [5.804, 3.869, -2.052], [5.804, 0.0, -2.052], [1.935, 3.869, -2.052], [1.935, 0.0, -2.052], [0.0, 0.0, -0.684], [0.0, 3.869, -0.684], [3.869, 0.0, -0.684], [3.869, 3.869, -0.684], [0.0, 1.935, 0.684], [0.0, 5.804, 0.684], [3.869, 1.935, 0.684], [3.869, 5.804, 0.684], [1.935, 5.804, 2.052], [1.935, 1.935, 2.052], [5.804, 5.804, 2.052], [5.804, 1.935, 2.052], [1.935, 0.0, 3.42], [1.935, 3.869, 3.42], [5.804, 0.0, 3.42], [5.804, 3.869, 3.42], [3.869, 3.869, 4.788], [3.869, 0.0, 4.788], [7.738, 3.869, 4.788], [7.738, 0.0, 4.788], [3.868, 5.815, 6.156], [3.868, 1.924, 6.156], [7.737, 5.805, 6.162], [7.737, 1.933, 6.162], [5.799, 1.919, 7.529], [1.936, 1.919, 7.529], [5.799, 5.817, 7.529], [1.936, 5.817, 7.529], [1.991, 3.868, 8.866], [5.742, 3.868, 8.866], [5.805, 7.737, 8.934], [1.927, -0.001, 8.934], [-0.003, 3.868, 10.074], [7.734, -0.002, 10.293], [3.866, 7.736, 10.318], [3.866, 3.867, 10.347], [-0.004, 2.126, 11.701], [-0.004, 5.609, 11.702], [3.864, 5.816, 11.669], [3.864, 1.918, 11.669], [7.73, 7.737, 12.786], [2.066, 5.879, 13.281], [2.066, 1.855, 13.281], [5.659, 1.854, 13.283], [5.659, 5.88, 13.283], [7.73, 3.867, 13.35], [5.794, 3.866, 14.88], [1.928, 3.866, 14.881], [1.972, -0.003, 15.021], [5.75, 7.736, 15.023], [7.73, 1.903, 15.117], [3.861, 5.768, 15.15], [7.73, 5.83, 15.117], [3.861, 1.965, 15.15], [3.862, 7.735, 16.946], [7.731, 3.866, 16.976], [1.913, 5.776, 17.004], [5.807, 5.775, 17.005], [5.807, 1.959, 17.004], [1.913, 1.958, 17.004], [3.862, 3.866, 17.035], [7.732, 7.735, 17.063], [3.861, 5.807, 18.959], [3.861, 1.925, 18.959], [7.73, 5.803, 18.97], [7.73, 1.93, 18.97], [5.797, -0.003, 18.95], [5.795, 3.866, 18.951], [1.924, -0.003, 18.95], [1.926, 3.866, 18.95], [1.933, 1.932, 20.914], [1.933, 5.8, 20.914], [5.791, 1.932, 20.914], [5.792, 5.8, 20.914], [3.859, -0.002, 20.912], [3.859, 3.866, 20.913], [7.728, -0.003, 20.92], [7.728, 3.867, 20.916], [1.93, -0.003, 22.867], [1.933, 3.866, 22.87], [5.791, -0.003, 22.867], [5.787, 3.866, 22.87], [3.86, 1.93, 22.886], [3.86, 5.802, 22.886], [7.73, 1.933, 22.879], [7.73, 5.799, 22.879]]}}, {"contact_face": "(100)", "contact_strains_percent": [0.1, -1.2], "area_angstrom2": 59.9, "formula": "Al37P35Pt41V11", "electron_barrier_eV": 0.57, "hole_barrier_eV": 1.69, "interface_energy_J_per_m2": 0.19, "rough_electron_barriers_at_the_semiconductors_upper_and_lower_faces_from_the_field_in_its_middle_eV": [0.35, 0.79], "k_mesh": [4, 4, 1], "largest_force_eV_per_angstrom": 0.096, "relaxation_settled": true, "thickest_mixed_layer_angstrom": 2.0, "contact_atoms": 52, "contact_atoms_over_3.6_angstrom_from_the_semiconductors": 24, "structure_from_the_learned_potential": {"lattice_angstrom": [[7.738, 0.0, 0.0], [0.0, 7.738, 0.0], [-3.869, -3.856, 36.707]], "species": ["V", "V", "Pt", "Pt", "Pt", "Pt", "Pt", "Pt", "Al", "Al", "Pt", "Pt", "Al", "Pt", "Pt", "Al", "P", "Pt", "P", "P", "Al", "Al", "Al", "Al", "P", "P", "P", "P", "Al", "Al", "Al", "Al", "P", "P", "P", "P", "Al", "Al", "Al", "Al", "P", "P", "P", "P", "Al", "Al", "Al", "Al", "P", "P", "P", "P", "Al", "Al", "Al", "Al", "P", "P", "P", "P", "Al", "Al", "Al", "Al", "P", "P", "P", "P", "Al", "Al", "Al", "Al", "P", "P", "P", "P", "Al", "Al", "Al", "Al", "P", "P", "P", "P", "Pt", "Pt", "Pt", "Pt", "Pt", "Pt", "V", "Al", "Pt", "Pt", "V", "Pt", "V", "Pt", "Pt", "Pt", "Pt", "Pt", "V", "V", "Pt", "Pt", "Pt", "Pt", "Pt", "Pt", "V", "V", "Pt", "Pt", "Pt", "Pt", "Pt", "Pt", "V", "V", "Pt", "Pt", "Pt", "Pt"], "cartesian_positions_angstrom": [[1.931, 3.857, -13.982], [5.804, 3.857, -13.981], [3.869, 5.669, -13.89], [5.727, 7.738, -13.739], [2.006, 7.738, -13.741], [7.737, 5.66, -13.73], [7.737, 2.1, -13.708], [3.866, 2.062, -13.698], [7.737, 7.765, -12.319], [3.869, 7.626, -12.01], [2.067, 5.556, -11.883], [5.668, 5.558, -11.876], [3.87, 3.766, -11.78], [1.823, 2.202, -11.649], [5.915, 2.204, -11.648], [7.737, 4.02, -11.58], [3.869, 1.636, -10.328], [0.001, 6.286, -10.327], [3.861, 5.762, -10.278], [7.744, 1.112, -10.136], [1.93, 1.935, -8.917], [5.813, 1.93, -8.92], [5.883, 5.846, -8.891], [1.847, 5.857, -8.879], [5.811, 3.866, -7.58], [1.928, 3.871, -7.578], [5.759, 0.017, -7.492], [1.982, 0.026, -7.485], [3.871, 3.863, -6.175], [3.873, 0.006, -6.11], [0.0, 3.863, -6.166], [0.0, 0.005, -6.162], [3.869, 5.804, -4.788], [3.869, 1.935, -4.788], [0.0, 5.804, -4.788], [0.0, 1.935, -4.788], [5.804, 1.935, -3.42], [5.804, 5.804, -3.42], [1.935, 1.935, -3.42], [1.935, 5.804, -3.42], [5.804, 3.869, -2.052], [5.804, 0.0, -2.052], [1.935, 3.869, -2.052], [1.935, 0.0, -2.052], [0.0, 0.0, -0.684], [0.0, 3.869, -0.684], [3.869, 0.0, -0.684], [3.869, 3.869, -0.684], [0.0, 1.935, 0.684], [0.0, 5.804, 0.684], [3.869, 1.935, 0.684], [3.869, 5.804, 0.684], [1.935, 5.804, 2.052], [1.935, 1.935, 2.052], [5.804, 5.804, 2.052], [5.804, 1.935, 2.052], [1.935, 0.0, 3.42], [1.935, 3.869, 3.42], [5.804, 0.0, 3.42], [5.804, 3.869, 3.42], [3.869, 3.869, 4.788], [3.869, 0.0, 4.788], [7.738, 3.869, 4.788], [7.738, 0.0, 4.788], [3.868, 5.812, 6.174], [3.868, 1.926, 6.174], [7.738, 5.809, 6.164], [7.738, 1.929, 6.164], [1.928, 5.823, 7.523], [1.928, 1.913, 7.523], [5.809, 5.823, 7.523], [5.81, 1.914, 7.523], [1.932, 3.868, 8.868], [5.806, 3.868, 8.868], [5.821, 7.737, 8.943], [1.917, 7.737, 8.944], [0.0, 3.867, 10.196], [3.869, 3.866, 10.197], [3.87, 7.734, 10.273], [7.738, 7.734, 10.327], [3.87, 5.767, 11.611], [3.87, 1.962, 11.611], [0.0, 2.028, 11.694], [-0.0, 5.701, 11.695], [7.738, 7.733, 12.955], [5.764, 5.678, 13.028], [1.973, 5.679, 13.027], [5.766, 2.047, 13.027], [1.973, 2.047, 13.028], [3.869, 7.734, 13.129], [0.002, 3.865, 13.256], [3.87, 3.864, 13.455], [-0.002, 1.833, 15.023], [-0.002, 5.894, 15.028], [5.792, 7.733, 15.106], [3.868, 5.829, 15.105], [1.946, 7.734, 15.107], [3.869, 1.9, 15.104], [1.846, 3.866, 15.138], [5.888, 3.865, 15.14], [-0.002, 7.734, 17.05], [3.866, 7.734, 17.07], [-0.0, 3.863, 17.035], [3.87, 3.865, 17.048], [1.929, 5.816, 17.036], [5.808, 5.818, 17.036], [1.928, 1.912, 17.032], [5.808, 1.911, 17.033], [5.796, 3.869, 18.967], [1.938, 3.869, 18.968], [5.808, 7.734, 18.968], [1.932, 7.734, 18.968], [-0.001, 1.944, 18.99], [3.868, 1.951, 18.988], [-0.001, 5.781, 18.997], [3.868, 5.785, 19.006], [3.864, 7.738, 20.909], [-0.005, 7.71, 20.887], [3.869, 3.874, 20.936], [-0.0, 3.857, 20.9], [5.795, 5.753, 20.98], [1.939, 5.754, 20.981], [5.781, 1.968, 20.942], [1.954, 1.969, 20.943]]}, "structure_relaxed_in_r2scan": {"lattice_angstrom": [[7.738, 0.0, 0.0], [0.0, 7.738, 0.0], [-3.866, -3.866, 36.677]], "species": ["V", "V", "Pt", "Pt", "Pt", "Pt", "Pt", "Pt", "Al", "Al", "Pt", "Pt", "Al", "Pt", "Pt", "Al", "P", "Pt", "P", "P", "Al", "Al", "Al", "Al", "P", "P", "P", "P", "Al", "Al", "Al", "Al", "P", "P", "P", "P", "Al", "Al", "Al", "Al", "P", "P", "P", "P", "Al", "Al", "Al", "Al", "P", "P", "P", "P", "Al", "Al", "Al", "Al", "P", "P", "P", "P", "Al", "Al", "Al", "Al", "P", "P", "P", "P", "Al", "Al", "Al", "Al", "P", "P", "P", "P", "Al", "Al", "Al", "Al", "P", "P", "P", "P", "Pt", "Pt", "Pt", "Pt", "Pt", "Pt", "V", "Al", "Pt", "Pt", "V", "Pt", "V", "Pt", "Pt", "Pt", "Pt", "Pt", "V", "V", "Pt", "Pt", "Pt", "Pt", "Pt", "Pt", "V", "V", "Pt", "Pt", "Pt", "Pt", "Pt", "Pt", "V", "V", "Pt", "Pt", "Pt", "Pt"], "cartesian_positions_angstrom": [[1.916, 3.866, -13.984], [5.818, 3.866, -13.983], [3.867, 5.667, -13.811], [5.712, 7.721, -13.725], [2.022, 7.721, -13.724], [7.736, 5.681, -13.677], [7.736, 2.115, -13.712], [3.867, 2.044, -13.705], [7.736, 7.818, -12.345], [3.867, 7.714, -12.003], [2.071, 5.462, -11.8], [5.663, 5.461, -11.8], [3.867, 3.734, -11.85], [1.791, 2.2, -11.627], [5.944, 2.2, -11.627], [7.737, 4.021, -11.646], [3.867, 1.693, -10.311], [-0.002, 6.394, -10.302], [3.868, 5.962, -10.32], [7.737, 1.116, -10.143], [1.92, 1.915, -8.918], [5.815, 1.915, -8.918], [5.877, 5.823, -8.919], [1.859, 5.823, -8.92], [5.806, 3.864, -7.584], [1.93, 3.865, -7.584], [5.765, -0.001, -7.499], [1.972, -0.001, -7.5], [3.868, 3.863, -6.184], [3.869, 0.004, -6.127], [-0.001, 3.866, -6.178], [-0.0, 0.0, -6.175], [3.869, 5.804, -4.788], [3.869, 1.935, -4.788], [0.0, 5.804, -4.788], [0.0, 1.935, -4.788], [5.804, 1.935, -3.42], [5.804, 5.804, -3.42], [1.935, 1.935, -3.42], [1.935, 5.804, -3.42], [5.804, 3.869, -2.052], [5.804, 0.0, -2.052], [1.935, 3.869, -2.052], [1.935, 0.0, -2.052], [0.0, 0.0, -0.684], [0.0, 3.869, -0.684], [3.869, 0.0, -0.684], [3.869, 3.869, -0.684], [0.0, 1.935, 0.684], [0.0, 5.804, 0.684], [3.869, 1.935, 0.684], [3.869, 5.804, 0.684], [1.935, 5.804, 2.052], [1.935, 1.935, 2.052], [5.804, 5.804, 2.052], [5.804, 1.935, 2.052], [1.935, 0.0, 3.42], [1.935, 3.869, 3.42], [5.804, 0.0, 3.42], [5.804, 3.869, 3.42], [3.869, 3.869, 4.788], [3.869, 0.0, 4.788], [7.738, 3.869, 4.788], [7.738, 0.0, 4.788], [3.87, 5.81, 6.169], [3.87, 1.928, 6.17], [7.739, 5.809, 6.161], [7.739, 1.929, 6.161], [1.93, 5.82, 7.535], [1.93, 1.916, 7.536], [5.81, 5.82, 7.536], [5.81, 1.916, 7.536], [1.933, 3.868, 8.877], [5.807, 3.868, 8.877], [5.821, 7.737, 8.945], [1.92, 7.737, 8.944], [0.001, 3.867, 10.212], [3.87, 3.867, 10.209], [3.87, 7.736, 10.28], [7.74, 7.736, 10.33], [3.87, 5.764, 11.634], [3.87, 1.969, 11.633], [0.001, 2.013, 11.679], [0.001, 5.72, 11.681], [7.74, 7.735, 13.0], [5.775, 5.686, 13.047], [1.966, 5.686, 13.047], [5.775, 2.044, 13.044], [1.965, 2.044, 13.044], [3.87, 7.736, 13.107], [0.001, 3.866, 13.315], [3.87, 3.865, 13.491], [0.001, 1.845, 15.022], [0.001, 5.884, 15.024], [5.777, 7.734, 15.079], [3.87, 5.85, 15.092], [1.963, 7.734, 15.079], [3.87, 1.88, 15.094], [1.861, 3.864, 15.161], [5.88, 3.864, 15.161], [0.001, 7.731, 17.05], [3.87, 7.733, 17.079], [0.001, 3.858, 17.065], [3.87, 3.865, 17.081], [1.928, 5.822, 17.036], [5.813, 5.822, 17.036], [1.926, 1.905, 17.036], [5.815, 1.905, 17.036], [5.794, 3.869, 18.978], [1.946, 3.869, 18.978], [5.816, 7.731, 18.938], [1.925, 7.731, 18.938], [0.001, 1.94, 18.993], [3.87, 1.944, 18.993], [0.001, 5.787, 18.995], [3.87, 5.792, 19.004], [3.87, 7.756, 20.937], [0.001, 7.71, 20.93], [3.87, 3.875, 20.929], [0.001, 3.858, 20.889], [5.797, 5.769, 20.978], [1.944, 5.769, 20.977], [5.793, 1.968, 20.956], [1.947, 1.967, 20.956]]}}, {"contact_face": "(001)", "contact_strains_percent": [0.1, 0.1], "area_angstrom2": 74.9, "formula": "Al52P45Pt57V15", "electron_barrier_eV": 1.07, "hole_barrier_eV": 1.18, "interface_energy_J_per_m2": 0.26, "k_mesh": [4, 4, 1], "largest_force_eV_per_angstrom": 0.04, "relaxation_settled": true, "thickest_mixed_layer_angstrom": 0.7, "contact_atoms": 72, "contact_atoms_over_3.6_angstrom_from_the_semiconductors": 46, "structure_from_the_learned_potential": {"lattice_angstrom": [[3.869, 7.738, 0.0], [-7.738, 3.869, 0.0], [-0.757, 1.884, 40.696]], "species": ["V", "Pt", "Pt", "Pt", "V", "Pt", "V", "Pt", "V", "V", "Pt", "Pt", "Pt", "Pt", "Pt", "Pt", "Pt", "Pt", "Pt", "Pt", "Al", "Al", "Al", "Al", "Al", "Al", "Pt", "P", "P", "P", "P", "P", "Al", "Al", "Al", "Al", "Al", "P", "P", "P", "P", "P", "Al", "Al", "Al", "Al", "Al", "P", "P", "P", "P", "P", "Al", "Al", "Al", "Al", "Al", "P", "P", "P", "P", "P", "Al", "Al", "Al", "Al", "Al", "P", "P", "P", "P", "P", "Al", "Al", "Al", "Al", "Al", "P", "P", "P", "P", "P", "Al", "Al", "Al", "Al", "Al", "P", "P", "P", "P", "P", "Al", "Al", "Al", "Al", "Al", "P", "P", "P", "P", "P", "Al", "Al", "Al", "Al", "Al", "P", "P", "P", "P", "P", "Al", "Pt", "Al", "Al", "Al", "Al", "Al", "Pt", "Pt", "Pt", "Pt", "Pt", "Pt", "Pt", "Pt", "Pt", "Pt", "V", "V", "Pt", "Pt", "Pt", "V", "V", "V", "Pt", "Pt", "Pt", "Pt", "Pt", "Pt", "Pt", "Pt", "Pt", "Pt", "Pt", "Pt", "V", "V", "V", "V", "V", "Pt", "Pt", "Pt", "Pt", "Pt", "Pt", "Pt", "Pt", "Pt", "Pt", "Pt", "Pt", "Pt", "Pt", "Pt"], "cartesian_positions_angstrom": [[-2.263, 5.353, -15.771], [-1.904, 8.083, -15.734], [-2.611, 2.606, -15.703], [-5.063, 5.838, -15.684], [-5.387, 3.078, -15.725], [3.458, 7.359, -15.644], [0.029, 2.293, -15.69], [0.507, 4.944, -15.626], [-4.578, 8.497, -15.678], [0.805, 7.679, -15.672], [-3.849, 4.183, -13.924], [-0.722, 6.535, -13.834], [-3.405, 6.926, -13.826], [-0.382, 9.222, -13.827], [-3.079, 9.617, -13.802], [-1.102, 3.796, -13.772], [-6.566, 4.583, -13.75], [1.972, 6.165, -13.597], [-1.581, 1.098, -13.518], [1.613, 3.47, -13.496], [-4.916, 5.55, -12.209], [-2.841, 2.881, -12.09], [-4.33, 8.284, -11.927], [0.466, 7.667, -11.901], [3.722, 7.757, -11.799], [0.082, 3.825, -11.594], [-2.21, 5.269, -11.579], [0.05, 5.839, -10.356], [0.083, 9.475, -10.289], [-3.908, 9.847, -10.25], [-0.004, 1.893, -10.223], [-3.974, 6.279, -10.233], [-1.903, 9.666, -8.982], [-1.922, 5.795, -8.973], [-1.92, 1.895, -8.859], [1.919, 5.821, -8.846], [-5.836, 5.788, -8.85], [-1.932, 7.738, -7.581], [-1.951, 3.886, -7.563], [-5.772, 3.83, -7.546], [1.916, 3.872, -7.505], [1.933, 7.731, -7.466], [-0.022, 7.739, -6.152], [-3.856, 3.869, -6.157], [-3.86, 7.74, -6.168], [0.024, -0.009, -6.15], [-0.028, 3.877, -6.156], [0.0, 9.673, -4.788], [-3.869, 5.804, -4.788], [-3.869, 9.673, -4.788], [0.0, 1.935, -4.788], [0.0, 5.804, -4.788], [1.935, 5.804, -3.42], [-1.935, 1.935, -3.42], [-1.935, 5.804, -3.42], [-1.935, 9.673, -3.42], [-5.804, 5.804, -3.42], [1.935, 7.738, -2.052], [-1.935, 3.869, -2.052], [-1.935, 7.738, -2.052], [-5.804, 3.869, -2.052], [1.935, 3.869, -2.052], [-3.869, 7.738, -0.684], [0.0, 0.0, -0.684], [0.0, 3.869, -0.684], [0.0, 7.738, -0.684], [-3.869, 3.869, -0.684], [-3.869, 9.673, 0.684], [0.0, 1.935, 0.684], [0.0, 5.804, 0.684], [-3.869, 1.935, 0.684], [-3.869, 5.804, 0.684], [-1.935, 5.804, 2.052], [-1.935, 9.673, 2.052], [-5.804, 5.804, 2.052], [1.935, 5.804, 2.052], [-1.935, 1.935, 2.052], [-1.935, 7.738, 3.42], [-5.804, 3.869, 3.42], [1.935, 3.869, 3.42], [1.935, 7.738, 3.42], [-1.935, 3.869, 3.42], [0.0, 3.869, 4.788], [0.0, 7.738, 4.788], [-3.869, 3.869, 4.788], [-3.869, 7.738, 4.788], [0.0, 0.0, 4.788], [-0.002, 5.801, 6.164], [-3.87, 1.933, 6.164], [-3.866, 5.807, 6.161], [-3.882, 9.66, 6.149], [0.014, 1.947, 6.148], [-1.914, 1.96, 7.517], [-1.956, 9.639, 7.521], [-5.8, 5.829, 7.535], [-1.934, 5.806, 7.54], [1.934, 5.784, 7.54], [-5.827, 3.856, 8.827], [1.953, 7.752, 8.843], [-1.907, 3.885, 8.926], [-1.961, 7.717, 8.945], [-5.8, 7.74, 8.973], [-3.912, 3.82, 10.187], [-7.728, 3.883, 10.224], [0.041, 7.764, 10.221], [-0.006, 3.881, 10.371], [-3.867, 7.714, 10.387], [-0.025, 9.678, 11.593], [-4.089, 5.656, 11.63], [0.287, 5.909, 11.643], [-3.764, 9.735, 11.67], [-0.051, 1.885, 11.67], [-1.992, 1.816, 13.031], [-5.999, 5.283, 13.073], [-1.901, 9.887, 13.141], [2.294, 6.398, 13.274], [-0.538, 6.774, 13.609], [-3.362, 4.707, 13.649], [-5.754, 7.537, 13.776], [1.265, 8.032, 14.89], [-3.782, 11.546, 15.12], [-1.503, 8.442, 15.136], [-4.978, 3.409, 15.134], [-2.267, 3.01, 15.142], [-4.18, 8.86, 15.146], [0.826, 5.327, 15.24], [-1.87, 5.712, 15.351], [0.403, 2.602, 15.36], [-4.543, 6.114, 15.42], [0.039, 9.598, 17.131], [2.418, 6.497, 17.136], [-1.223, 1.391, 17.102], [-2.648, 9.979, 17.104], [-0.257, 6.966, 17.121], [-6.162, 4.93, 17.181], [-0.718, 4.145, 17.192], [-3.019, 7.284, 17.197], [-3.418, 4.464, 17.199], [-5.742, 7.692, 17.208], [-4.195, 8.821, 19.124], [1.217, 8.033, 19.142], [-4.986, 3.381, 19.13], [0.434, 2.6, 19.114], [-1.872, 5.727, 19.11], [-4.585, 6.093, 19.133], [0.821, 5.333, 19.125], [-1.49, 8.429, 19.113], [-3.819, 11.517, 19.101], [-2.255, 2.994, 19.141], [-0.328, 6.88, 21.078], [-2.652, 9.972, 21.086], [-1.101, 1.449, 21.085], [-3.422, 4.552, 21.077], [-5.751, 7.647, 21.078], [-3.038, 7.269, 21.08], [2.374, 6.492, 21.083], [0.054, 9.579, 21.087], [-6.142, 4.935, 21.083], [-0.715, 4.168, 21.077], [-1.479, 8.411, 23.05], [-3.824, 11.524, 23.044], [-2.252, 2.996, 23.026], [-4.59, 6.103, 23.05], [0.817, 5.333, 23.029], [-1.876, 5.718, 23.043], [-4.209, 8.806, 23.031], [1.217, 8.033, 23.063], [-4.967, 3.393, 23.034], [0.445, 2.612, 23.049]]}, "structure_relaxed_in_r2scan": {"lattice_angstrom": [[3.869, 7.738, 0.0], [-7.738, 3.869, 0.0], [-0.747, 1.9, 40.69]], "species": ["V", "Pt", "Pt", "Pt", "V", "Pt", "V", "Pt", "V", "V", "Pt", "Pt", "Pt", "Pt", "Pt", "Pt", "Pt", "Pt", "Pt", "Pt", "Al", "Al", "Al", "Al", "Al", "Al", "Pt", "P", "P", "P", "P", "P", "Al", "Al", "Al", "Al", "Al", "P", "P", "P", "P", "P", "Al", "Al", "Al", "Al", "Al", "P", "P", "P", "P", "P", "Al", "Al", "Al", "Al", "Al", "P", "P", "P", "P", "P", "Al", "Al", "Al", "Al", "Al", "P", "P", "P", "P", "P", "Al", "Al", "Al", "Al", "Al", "P", "P", "P", "P", "P", "Al", "Al", "Al", "Al", "Al", "P", "P", "P", "P", "P", "Al", "Al", "Al", "Al", "Al", "P", "P", "P", "P", "P", "Al", "Al", "Al", "Al", "Al", "P", "P", "P", "P", "P", "Al", "Pt", "Al", "Al", "Al", "Al", "Al", "Pt", "Pt", "Pt", "Pt", "Pt", "Pt", "Pt", "Pt", "Pt", "Pt", "V", "V", "Pt", "Pt", "Pt", "V", "V", "V", "Pt", "Pt", "Pt", "Pt", "Pt", "Pt", "Pt", "Pt", "Pt", "Pt", "Pt", "Pt", "V", "V", "V", "V", "V", "Pt", "Pt", "Pt", "Pt", "Pt", "Pt", "Pt", "Pt", "Pt", "Pt", "Pt", "Pt", "Pt", "Pt", "Pt"], "cartesian_positions_angstrom": [[-2.272, 5.344, -15.767], [-1.912, 8.08, -15.721], [-2.61, 2.562, -15.708], [-5.082, 5.832, -15.7], [-5.401, 3.058, -15.728], [3.447, 7.348, -15.659], [0.013, 2.268, -15.701], [0.494, 4.912, -15.638], [-4.581, 8.492, -15.687], [0.781, 7.652, -15.681], [-3.866, 4.174, -13.943], [-0.714, 6.522, -13.849], [-3.427, 6.914, -13.839], [-0.393, 9.218, -13.82], [-3.098, 9.616, -13.804], [-1.1, 3.782, -13.783], [-6.574, 4.58, -13.769], [1.968, 6.146, -13.644], [-1.586, 1.093, -13.526], [1.618, 3.445, -13.502], [-4.91, 5.526, -12.202], [-2.863, 2.859, -12.108], [-4.305, 8.297, -11.931], [0.438, 7.651, -11.903], [3.73, 7.767, -11.799], [0.091, 3.847, -11.598], [-2.227, 5.254, -11.577], [0.068, 5.84, -10.331], [0.101, 9.464, -10.274], [-3.91, 9.858, -10.239], [0.0, 1.91, -10.227], [-3.977, 6.284, -10.226], [-1.896, 9.673, -8.982], [-1.92, 5.805, -8.986], [-1.91, 1.898, -8.846], [1.931, 5.828, -8.828], [-5.845, 5.812, -8.84], [-1.929, 7.74, -7.584], [-1.946, 3.893, -7.564], [-5.77, 3.84, -7.55], [1.918, 3.881, -7.49], [1.942, 7.736, -7.455], [-0.022, 7.74, -6.156], [-3.855, 3.871, -6.162], [-3.853, 7.74, -6.17], [0.032, -0.008, -6.152], [-0.028, 3.88, -6.156], [0.0, 9.673, -4.788], [-3.869, 5.804, -4.788], [-3.869, 9.673, -4.788], [0.0, 1.935, -4.788], [0.0, 5.804, -4.788], [1.935, 5.804, -3.42], [-1.935, 1.935, -3.42], [-1.935, 5.804, -3.42], [-1.935, 9.673, -3.42], [-5.804, 5.804, -3.42], [1.935, 7.738, -2.052], [-1.935, 3.869, -2.052], [-1.935, 7.738, -2.052], [-5.804, 3.869, -2.052], [1.935, 3.869, -2.052], [-3.869, 7.738, -0.684], [0.0, 0.0, -0.684], [0.0, 3.869, -0.684], [0.0, 7.738, -0.684], [-3.869, 3.869, -0.684], [-3.869, 9.673, 0.684], [0.0, 1.935, 0.684], [0.0, 5.804, 0.684], [-3.869, 1.935, 0.684], [-3.869, 5.804, 0.684], [-1.935, 5.804, 2.052], [-1.935, 9.673, 2.052], [-5.804, 5.804, 2.052], [1.935, 5.804, 2.052], [-1.935, 1.935, 2.052], [-1.935, 7.738, 3.42], [-5.804, 3.869, 3.42], [1.935, 3.869, 3.42], [1.935, 7.738, 3.42], [-1.935, 3.869, 3.42], [0.0, 3.869, 4.788], [0.0, 7.738, 4.788], [-3.869, 3.869, 4.788], [-3.869, 7.738, 4.788], [0.0, 0.0, 4.788], [-0.003, 5.802, 6.168], [-3.869, 1.934, 6.168], [-3.861, 5.808, 6.163], [-3.881, 9.661, 6.151], [0.016, 1.947, 6.149], [-1.911, 1.965, 7.518], [-1.954, 9.634, 7.521], [-5.796, 5.828, 7.532], [-1.935, 5.805, 7.548], [1.935, 5.787, 7.539], [-5.824, 3.855, 8.823], [1.96, 7.758, 8.841], [-1.909, 3.884, 8.935], [-1.952, 7.718, 8.949], [-5.796, 7.74, 8.964], [-3.918, 3.808, 10.192], [-7.722, 3.874, 10.218], [0.052, 7.772, 10.222], [0.007, 3.901, 10.361], [-3.87, 7.707, 10.376], [-0.024, 9.674, 11.622], [-4.107, 5.652, 11.629], [0.318, 5.917, 11.638], [-3.762, 9.729, 11.669], [-0.058, 1.896, 11.651], [-1.974, 1.816, 13.056], [-6.022, 5.277, 13.068], [-1.917, 9.835, 13.164], [2.328, 6.398, 13.302], [-0.54, 6.749, 13.608], [-3.349, 4.715, 13.652], [-5.773, 7.537, 13.78], [1.248, 8.02, 14.914], [-3.792, 11.52, 15.134], [-1.491, 8.428, 15.162], [-4.982, 3.412, 15.126], [-2.268, 3.005, 15.168], [-4.175, 8.84, 15.16], [0.824, 5.323, 15.233], [-1.878, 5.71, 15.35], [0.406, 2.591, 15.358], [-4.558, 6.115, 15.404], [0.04, 9.59, 17.134], [2.418, 6.479, 17.155], [-1.213, 1.384, 17.111], [-2.651, 9.978, 17.099], [-0.241, 6.953, 17.132], [-6.168, 4.94, 17.194], [-0.717, 4.147, 17.194], [-3.015, 7.277, 17.198], [-3.44, 4.467, 17.189], [-5.75, 7.689, 17.197], [-4.193, 8.827, 19.116], [1.22, 8.034, 19.149], [-4.988, 3.366, 19.125], [0.434, 2.593, 19.115], [-1.88, 5.729, 19.101], [-4.583, 6.091, 19.12], [0.818, 5.331, 19.123], [-1.488, 8.424, 19.114], [-3.82, 11.511, 19.107], [-2.261, 2.996, 19.131], [-0.336, 6.877, 21.075], [-2.655, 9.966, 21.083], [-1.098, 1.452, 21.082], [-3.421, 4.551, 21.078], [-5.751, 7.636, 21.077], [-3.05, 7.268, 21.072], [2.374, 6.48, 21.078], [0.056, 9.58, 21.079], [-6.129, 4.926, 21.078], [-0.718, 4.17, 21.063], [-1.476, 8.412, 23.037], [-3.835, 11.522, 23.032], [-2.238, 2.998, 23.0], [-4.591, 6.097, 23.05], [0.811, 5.328, 23.006], [-1.879, 5.717, 23.032], [-4.21, 8.805, 23.03], [1.213, 8.029, 23.045], [-4.964, 3.389, 23.024], [0.451, 2.61, 23.025]]}}], "notes_on_the_results": {"notes": ["in 1 of its 3 cells the two crystals have mixed, so the interface isn't abrupt: the barrier there is that of the mixed layer found, and not of the contact's own crystal and face, and the interface energy includes the heat of that reaction, as far as this thin cell and short search let it go", "the search could add or remove atoms at the chemical potentials given, as if from a reservoir, and the interface energy includes what that gained; had the two crystals been their only source, with pure elements left over, the same cells would give 0.97 J/m², or less if those elements reacted in turn"]}, "run_times": ["structure search with the learned potential PET-MAD, 4 runs (124 to 169 atoms): 519 to 855 s each on 16 vCPUs (AMD EPYC, Intel Xeon).", "r²SCAN relaxation in our DFT code, 3 runs (124 to 169 atoms): 110 to 176 s each on 16 vCPUs (AMD EPYC, Intel Xeon).", "r²SCAN single point in our DFT code (135 atoms): 573 s on 16 vCPUs (AMD EPYC).", "r²SCAN single point in our DFT code, 2 runs (124 to 169 atoms): 113 to 289 s each on 16 vCPUs (AMD EPYC)."]}